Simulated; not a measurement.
{"formula": "VCo3", "space_group": "P6_3/mmc", "property": "formation and cohesive energy", "units": {"formation energy": "eV per atom", "cohesive energy": "eV per atom"}, "notes": ["These energies are for 0 K, without zero-point motion, and without spin–orbit coupling unless their method names it.", "The starting structure is a calculated one from the Materials Project, with 24 atoms in the primitive cell.", "Each ground state has the lowest of a few collinear magnetic orders, which needn't be the real crystal's.", "A method without structure_from relaxed the crystal itself. Its time sums all of its runs on this crystal, with any search of magnetic orders. A method with structure_from starts from that ground state, whose runs its time leaves out, and so does one with relaxed_again_from, which then relaxes the crystal by its own method. Runs on elements and free atoms, which many crystals share, are mostly left out too. Machines differ, so like runs' times can differ severalfold. K-points are counted before symmetry."], "calculated": {"learned potentials": [{"method": "MACE-MPA-0 (a learned potential that was trained on PBE), at its own relaxed structure and not DFT's", "program": "UPET 0.3.1; MACE 0.3.16; ASE 3.30", "values": {"formation energy": -0.166}, "vCPU_hours": 0.3, "longest_run": "The learned potentials MACE-MPA-0, PET-MAD, PET-OMat and PET-OMATPES, relaxation in each (8 atoms): 40 s on 4 vCPUs (AMD EPYC)", "time_is_shared_with": ["PET-OMATPES", "PET-OMat"]}, {"method": "PET-OMat (a learned potential that was trained on PBE), at its own relaxed structure and not DFT's", "program": "UPET 0.3.1; MACE 0.3.16; ASE 3.30", "values": {"formation energy": -0.176}, "vCPU_hours": 0.3, "longest_run": "The learned potentials MACE-MPA-0, PET-MAD, PET-OMat and PET-OMATPES, relaxation in each (8 atoms): 40 s on 4 vCPUs (AMD EPYC)", "time_is_shared_with": ["PET-OMATPES", "MACE-MPA-0"]}, {"method": "PET-OMATPES (a learned potential that was trained on r²SCAN), at its own relaxed structure and not DFT's", "program": "UPET 0.3.1; MACE 0.3.16; ASE 3.30", "notes": ["In our tests against r²SCAN, PET-OMATPES's formation energies were typically 0.1 eV too low for each Co (with a scatter of 0.1)."], "values": {"formation energy": -0.035}, "vCPU_hours": 0.3, "longest_run": "The learned potentials MACE-MPA-0, PET-MAD, PET-OMat and PET-OMATPES, relaxation in each (8 atoms): 40 s on 4 vCPUs (AMD EPYC)", "time_is_shared_with": ["PET-OMat", "MACE-MPA-0"]}], "the local density approximation": [{"method": "LDA", "program": "our DFT code", "notes": ["Its PAW files were made for PBE, and in tests two programs' LDA formation energies typically differed by 0.01 eV per atom, and by 0.02 in oxides."], "values": {"formation energy": -0.281}, "magnetic_order": "none", "vCPU_hours": 0.79, "longest_run": "Our DFT code, LDA single point (24 atoms, 147 k-points, spin-polarised, light settings): 35 s on 4 vCPUs (AMD EPYC)"}], "GGAs": [{"method": "AM05", "program": "VASP 6.6.1", "values": {"formation energy": -0.222}, "magnetic_order": "none"}, {"method": "BLYP", "program": "our DFT code", "values": {"formation energy": -0.17}, "magnetic_order": "none", "vCPU_hours": 1.0, "longest_run": "Our DFT code, BLYP single point (24 atoms, 147 k-points, spin-polarised, light settings): 59 s on 16 vCPUs (Intel Xeon)"}, {"method": "PBE", "program": "VASP 6.6.1", "values": {"formation energy": -0.182}, "magnetic_order": "none"}, {"method": "PBE", "program": "our DFT code", "values": {"formation energy": -0.181}, "magnetic_order": "none", "vCPU_hours": 1.7, "longest_run": "Our DFT code, PBE single point (48 atoms, 72 k-points, spin-polarised, light settings): 2.4 min on 16 vCPUs (AMD EPYC)"}, {"method": "PBEsol", "program": "our DFT code", "values": {"formation energy": -0.225}, "magnetic_order": "none", "vCPU_hours": 1.1, "longest_run": "Our DFT code, PBEsol single point (48 atoms, 72 k-points, spin-polarised, light settings): 55 s on 16 vCPUs (AMD EPYC)"}, {"method": "PBEsol", "program": "VASP 6.6.1", "values": {"formation energy": -0.226}, "magnetic_order": "none"}, {"method": "revPBE", "program": "our DFT code", "values": {"formation energy": -0.154}, "magnetic_order": "none, undecided", "vCPU_hours": 1.6, "longest_run": "Our DFT code, revPBE single point (48 atoms, 98 k-points, spin-polarised, light settings): 81 s on 16 vCPUs (AMD EPYC)"}, {"method": "RPBE", "program": "our DFT code", "values": {"formation energy": -0.145}, "magnetic_order": "ferrimagnetic, undecided", "vCPU_hours": 2.9, "longest_run": "Our DFT code, RPBE single point (48 atoms, 98 k-points, spin-polarised, light settings): 4.2 min on 16 vCPUs (AMD EPYC)"}], "GGAs with dispersion forces": [{"method": "BEEF-vdW", "program": "VASP 6.6.1", "values": {"formation energy": -0.124}, "magnetic_order": "ferrimagnetic, undecided"}, {"method": "optB86b-vdW", "program": "VASP 6.6.1", "values": {"formation energy": -0.206}, "magnetic_order": "none"}, {"method": "optB88-vdW", "program": "VASP 6.6.1", "values": {"formation energy": -0.205}, "magnetic_order": "none"}, {"method": "PBE+D3", "program": "our DFT code", "values": {"formation energy": -0.208}, "magnetic_order": "none", "vCPU_hours": 0.94, "longest_run": "Our DFT code, PBE+D3 single point (24 atoms, 147 k-points, spin-polarised, light settings): 54 s on 4 vCPUs (AMD EPYC)"}, {"method": "rev-vdW-DF2", "program": "VASP 6.6.1", "values": {"formation energy": -0.209}, "magnetic_order": "none"}, {"method": "revPBE+D3", "program": "our DFT code", "values": {"formation energy": -0.206}, "magnetic_order": "none", "vCPU_hours": 0.97, "longest_run": "Our DFT code, revPBE+D3 single point (48 atoms, 96 k-points, spin-polarised, light settings): 71 s on 16 vCPUs (AMD EPYC)"}, {"method": "rVV10", "program": "VASP 6.6.1", "values": {"formation energy": -0.194}, "magnetic_order": "none"}, {"method": "vdW-DF-cx", "program": "VASP 6.6.1", "values": {"formation energy": -0.215}, "magnetic_order": "none"}, {"method": "vdW-DF2", "program": "VASP 6.6.1", "values": {"formation energy": -0.163}, "magnetic_order": "none"}, {"method": "vdW-DF3-opt2", "program": "VASP 6.6.1", "values": {"formation energy": -0.213}, "magnetic_order": "none"}, {"method": "BEEF-vdW, with its ensemble's spread", "program": "VASP 6.6.1", "relaxed_again_from": "r²SCAN", "magnetic_order_of_its_ground_state": "ferrimagnetic", "uncertainty_of_the_calculation": {"formation energy": 0.04}, "values": {"formation energy": -0.124}}], "meta-GGAs": [{"method": "LAK", "program": "VASP 6.6.1", "values": {"formation energy": 0.136}, "magnetic_order": "antiferromagnetic, undecided", "notes_on_the_results": {"notes": ["Its formation energy is from bcc V (space group Im-3m, antiferromagnetic in LAK, unlike the real metal) and ferromagnetic fcc Co (space group Fm-3m; LAK puts this form 66 meV per atom lower than hcp Co)."]}}, {"method": "r²SCAN", "program": "our DFT code", "values": {"formation energy": -0.042, "cohesive energy": 4.76}, "magnetic_order": "ferrimagnetic", "vCPU_hours": 186, "longest_run": "Our DFT code, r²SCAN single point (24 atoms, 147 k-points, spin-polarised, light settings): 27 min on 32 vCPUs (Intel Xeon)", "notes_on_the_results": {"notes": ["Its formation energy is from bcc V (space group Im-3m) and ferromagnetic fcc Co (space group Fm-3m, lower in r²SCAN than its usual form)."]}}, {"method": "r²SCAN", "program": "VASP 6.6.1", "values": {"formation energy": -0.041, "cohesive energy": 4.73}, "magnetic_order": "ferrimagnetic, undecided", "notes_on_the_results": {"notes": ["Its formation energy is from bcc V (space group Im-3m) and ferromagnetic fcc Co (space group Fm-3m, lower in r²SCAN than its usual form)."]}}, {"method": "r²SCAN+D3", "program": "our DFT code", "values": {"formation energy": -0.053}, "magnetic_order": "ferrimagnetic", "vCPU_hours": 222, "longest_run": "Our DFT code, r²SCAN+D3 single point (24 atoms, 147 k-points, spin-polarised, light settings): 17 min on 32 vCPUs (Intel Xeon)"}, {"method": "r²SCAN+D4", "program": "our DFT code", "values": {"formation energy": -0.048}, "magnetic_order": "ferrimagnetic", "vCPU_hours": 202, "longest_run": "Our DFT code, r²SCAN+D4 single point (48 atoms, 98 k-points, spin-polarised, light settings): 39 min on 32 vCPUs (AMD EPYC)"}, {"method": "r²SCAN+rVV10", "program": "our DFT code", "values": {"formation energy": -0.049, "cohesive energy": 5.03}, "magnetic_order": "ferrimagnetic", "vCPU_hours": 202, "longest_run": "Our DFT code, r²SCAN+rVV10 single point (48 atoms, 98 k-points, spin-polarised, light settings): 26 min on 32 vCPUs (AMD EPYC)", "notes_on_the_results": {"notes": ["Its formation energy is from bcc V (space group Im-3m) and ferromagnetic fcc Co (space group Fm-3m, lower in r²SCAN+rVV10 than its usual form)."]}}], "hybrid functionals": [{"method": "B3LYP", "program": "our DFT code", "values": {"formation energy": -0.002}, "magnetic_order": "ferrimagnetic", "vCPU_hours": 382, "longest_run": "Our DFT code, B3LYP relaxation (24 atoms, 50 k-points, spin-polarised, 8 steps): 1.9 h on 32 vCPUs (AMD EPYC)", "notes_on_the_results": {"notes": ["Its formation energy is from bcc V (space group Im-3m, ferromagnetic in the lowest state that our search found in B3LYP, unlike the real metal) and ferromagnetic fcc Co (space group Fm-3m; B3LYP puts this form 191 meV per atom lower than hcp Co)."]}}, {"method": "HSE06", "program": "our DFT code", "values": {"formation energy": -0.032}, "magnetic_order": "ferrimagnetic", "vCPU_hours": 241, "longest_run": "Our DFT code, r²SCAN single point (24 atoms, 147 k-points, spin-polarised, light settings): 27 min on 32 vCPUs (Intel Xeon)", "notes_on_the_results": {"notes": ["Its formation energy is from bcc V (space group Im-3m, ferromagnetic in the lowest state that our search found in HSE06, unlike the real metal; the moments lower it by about 35 meV per atom) and ferromagnetic fcc Co (space group Fm-3m; HSE06 puts this form 146 meV per atom lower than hcp Co)."]}}, {"method": "HSEsol", "program": "our DFT code", "values": {"formation energy": 0.026}, "magnetic_order": "ferrimagnetic", "vCPU_hours": 236, "longest_run": "Our DFT code, r²SCAN single point (24 atoms, 147 k-points, spin-polarised, light settings): 27 min on 32 vCPUs (Intel Xeon)", "notes_on_the_results": {"notes": ["Its formation energy is from bcc V (space group Im-3m, ferromagnetic in the lowest state that our search found in HSEsol, unlike the real metal) and ferromagnetic fcc Co (space group Fm-3m; HSEsol puts this form 172 meV per atom lower than hcp Co)."]}}, {"method": "PBE0", "program": "our DFT code", "values": {"formation energy": -0.075}, "magnetic_order": "ferrimagnetic", "vCPU_hours": 321, "longest_run": "Our DFT code, PBE0 relaxation (24 atoms, 50 k-points, spin-polarised, 11 steps): 86 min on 32 vCPUs (AMD EPYC)", "notes_on_the_results": {"notes": ["Its formation energy is from bcc V (space group Im-3m, ferromagnetic in the lowest state that our search found in PBE0, unlike the real metal) and ferromagnetic fcc Co (space group Fm-3m; PBE0 puts this form 130 meV per atom lower than hcp Co)."]}}, {"method": "r²SCAN0", "program": "our DFT code", "values": {"formation energy": -0.187}, "magnetic_order": "ferrimagnetic", "vCPU_hours": 282, "longest_run": "Our DFT code, r²SCAN0 relaxation (24 atoms, 50 k-points, spin-polarised, 9 steps): 51 min on 32 vCPUs (AMD EPYC)", "notes_on_the_results": {"notes": ["Its formation energy is from bcc V (space group Im-3m, ferromagnetic in the lowest state that our search found in r²SCAN0, unlike the real metal) and hcp Co (space group P6_3/mmc, antiferromagnetic in the lowest state that our search found in r²SCAN0, unlike the real metal)."]}}, {"method": "r²SCANh", "program": "our DFT code", "values": {"formation energy": 0.045}, "magnetic_order": "ferrimagnetic", "vCPU_hours": 240, "longest_run": "Our DFT code, r²SCANh relaxation (24 atoms, 50 k-points, spin-polarised, 11 steps): 57 min on 32 vCPUs (Intel Xeon)", "notes_on_the_results": {"notes": ["Its formation energy is from bcc V (space group Im-3m, ferromagnetic in the lowest state that our search found in r²SCANh, unlike the real metal) and ferromagnetic fcc Co (space group Fm-3m; r²SCANh puts this form 136 meV per atom lower than hcp Co)."]}}]}, "without_a_value": [{"methods": ["HSE06+D3 in our DFT code", "revTPSS in VASP"], "why": "It gave no result. The electrons did not reach self-consistency."}, {"methods": ["r²SCAN in ABINIT"], "why": "It gave no result. Our own script stopped ABINIT's run of band energies, because its log had been silent for 30 minutes. But ABINIT logs only the first k-point of such a run, so it was probably still working. That is listed as an error, though the stop was ours."}, {"methods": ["PBE+U in our DFT code"], "why": "Our set-up doesn't run it: PBE+U's Hubbard U and elements' energies were fitted to oxides, and don't hold in an alloy."}, {"methods": ["SCAN in VASP"], "why": "Our set-up doesn't run it."}, {"methods": ["MS2 in VASP", "r²SCAN-L in VASP"], "why": "It gave no result. It was stopped before it finished."}, {"methods": ["AFQMC on cohesion, on r²SCAN in our DFT code"], "why": "Our set-up doesn't run it: As it's set up here, AFQMC walks closed shells at one k-point, so it takes only an insulator without moments, and this crystal isn't one."}, {"methods": ["diffusion Monte Carlo on cohesion, on r²SCAN in our DFT code"], "why": "Our set-up doesn't run it: As it's set up here, diffusion Monte Carlo takes only an insulator without moments, and this crystal isn't one."}]}